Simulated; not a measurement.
{"formula": "Sr2Pd5Sb2", "space_group": "P4/mmm", "property": "relaxed structure and formation energy", "method": {"name": "r²SCAN", "program": "dft", "known_error": "On compounds other than oxides and halides in our tests, it missed measured formation enthalpies by 0.06 eV per atom and volumes by 1.6% on average. Its competing phases and elements may have used any of our builds. Put on one zero, their energies agreed within 0.13 meV per atom in nine of ten, but about one magnetic run in fifty ended in another state."}, "notes": ["A learned potential took the relaxation's first steps, and DFT finished it. No distortion of lower symmetry was looked for, except any that an order of spins or orbitals brings, so the crystal may be unstable against one.", "The values with spin–orbit coupling rest on a further run, with no atom moved. All the others leave it out.", "The hull is built from a list of measured and predicted phases of these elements, in the same method. Most of those were relaxed by a learned potential and then loosely by DFT, which in a few left the potential's cell as it was.", "In our tests the cohesive energies of 22 transition metals missed by 0.4 eV per atom on average, and a compound carries its elements' errors in proportion.", "The states at the Fermi level are averaged over about 0.1 eV.", "A label such as Sr1 counts that element's sites, in the structure's order.", "The formation energy is relative to fcc Sr (ferromagnetic in r²SCAN, unlike the real metal; the moments lower that metal by about 8 meV per Sr atom), fcc Pd (ferromagnetic in r²SCAN, unlike the real metal; the moments lower that metal by about 10 meV per Pd atom) and rhombohedral Sb.", "Our list of phases has no other structure of this formula, so none was compared."], "structure": {"cell": {"a": 4.763, "c": 8.701}, "sites": [["Sr", "1a", 0, 0, 0], ["Sr", "1b", 0, 0, 0.5], ["Pd", "1c", 0.5, 0.5, 0], ["Pd", "4i", 0, 0.5, 0.2086], ["Sb", "2h", 0.5, 0.5, 0.3259]], "relaxed_in": "r²SCAN", "before_relaxation": {"source": "a calculated one from the Alexandria database", "space_group": "P4/mmm", "cell": {"a": 4.858, "c": 8.614}, "sites": [["Sr", "1a", 0, 0, 0], ["Sr", "1b", 0, 0, 0.5], ["Pd", "1c", 0.5, 0.5, 0], ["Pd", "4i", 0, 0.5, 0.2136], ["Sb", "2h", 0.5, 0.5, 0.3236]]}}, "values": {"formation_energy_eV_per_atom": -0.679, "energy_above_hull_meV_per_atom": 100, "cohesive_energy_eV_per_atom": 3.92, "band_gap_eV": 0.0, "states_at_fermi_level_per_eV_per_atom": 0.4, "unenhanced_sommerfeld_coefficient_mJ_per_K2_per_mol_of_atoms": 0.95, "density_g_per_cm3": 8.0, "volume_Å3_per_atom": 21.94, "magnetic_order": "none", "formation_energy_with_spin_orbit_eV_per_atom": -0.672, "band_gap_with_spin_orbit_eV": 0.0, "states_at_fermi_level_with_spin_orbit_per_eV_per_atom": 0.41, "dimensions_of_bonding": 3, "is_polar": false, "nearest_neighbours_Å": {"Pd–Sb": 2.59, "Sr–Pd": 2.99}, "neighbours": {"Sr1": "12 Pd (8 at 2.99 and 4 at 3.37 Å) [distorted cuboctahedron]", "Sr2": "8 Pd at 3.48 Å and 8 Sb at 3.69 Å", "Pd1": "2 Sb at 2.84 Å, 8 Pd at 2.99 Å and 4 Sr at 3.37 Å", "Pd2": "2 Sb at 2.59 Å (134° apart), 4 Sr (2 at 2.99 and 2 at 3.48 Å) and 2 Pd at 2.99 Å [4 more Pd at 3.37 Å]", "Sb": "5 Pd (4 at 2.59 and 1 at 2.84 Å), 1 Sb at 3.03 Å and 4 Sr at 3.69 Å [4 more Sr at 4.40 Å]"}, "lowest_mixture_of_other_formulas": [{"formula": "SrPd2Sb", "space_group": "Pna2_1", "share_of_atoms": 0.622, "formation_energy_eV_per_atom": -0.852, "structure_is_by_analogy": true}, {"formula": "Sr2Pd9Sb3", "space_group": "Cmcm", "share_of_atoms": 0.311, "formation_energy_eV_per_atom": -0.657, "structure_is_by_analogy": true}, {"formula": "SrPd2", "space_group": "Fd-3m", "share_of_atoms": 0.067, "formation_energy_eV_per_atom": -0.661, "structure_is_from": "the Materials Project"}], "energy_above_that_mixture_meV_per_atom": 100}, "notes_on_the_results": {"notes": ["No lower state came from starting with parallel spins."]}, "run_times": {"relaxation_and_ground_state": ["The learned potential PET-MAD, first guess at the structure, which DFT may not use (9 atoms): 10 s on 4 vCPUs (Intel Xeon).", "r²SCAN single point, 5 runs (9 atoms): from 9 s (192 k-points, light settings) to 17 s (432 k-points) on 4 vCPUs (Intel Xeon), summing to 67 s.", "r²SCAN relaxation (9 atoms, 192 k-points, 5 steps): 18 s on 4 vCPUs (Intel Xeon).", "r²SCAN relaxation (9 atoms, 432 k-points, 5 steps): 19 s on 16 vCPUs (Intel Xeon).", "r²SCAN single point with band energies (9 atoms, 216 k-points, bands at 121 k-points): 13 s on 16 vCPUs (Intel Xeon).", "r²SCAN single point with density of states (9 atoms, 108 k-points, 864-point k-mesh for the density of states): 24 s on 4 vCPUs (Intel Xeon).", "r²SCAN+SOC single point with density of states (9 atoms, 108 k-points, 864-point k-mesh for the density of states): 15 s on 16 vCPUs (AMD EPYC).", "Together these used 20 vCPU-minutes."]}}